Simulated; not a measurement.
{"formula": "AgC3N2H6S", "space_group": "P-1", "property": "refractive index and optical absorption", "method": {"name": "r²SCAN+rVV10 by independent particles, moved to HSE06's gap, without excitons, local fields, phonons or spin–orbit coupling", "program": "dft", "known_error": "In our tests on 54 crystals with direct gaps over 1.2 eV, it missed the refractive index measured below the gap by 3% on average, while Abbe numbers were about a quarter too high, and absorption near the edge was often only half the measured."}, "notes": ["Local fields would lower the index and the absorption most for light polarised perpendicular to its layers. In our tests on four layered semiconductors, that index less the one within the layers was 0.2 to 0.6 too high, so a large birefringence may be half the real one, and a small one many times too small or of the wrong sign.", "Coordinates of k are in the reciprocal axes of the conventional cell.", "The remaining notes are on the crystal's structure and ground state.", "r²SCAN+rVV10 puts Cu's and Ag's filled d levels too high, so such a compound's gap is typically 0.6 to 1.1 eV too narrow, and can close."], "structure": {"cell": {"a": 5.909, "b": 6.994, "c": 7.371, "alpha": 73.72, "beta": 70.31, "gamma": 81.85}, "sites": [["Ag", "2i", 0.0287, 0.1491, 0.1051], ["C", "2i", 0.3915, 0.7541, 0.1337], ["C", "2i", 0.4621, 0.0629, 0.4116], ["C", "2i", 0.4997, 0.7169, 0.6337], ["N", "2i", 0.2424, 0.6766, 0.6912], ["N", "2i", 0.3988, 0.2592, 0.9345], ["H", "2i", 0.1904, 0.7002, 0.5679], ["H", "2i", 0.2215, 0.5295, 0.7613], ["H", "2i", 0.2708, 0.0466, 0.4383], ["H", "2i", 0.3956, 0.3421, 0.4953], ["H", "2i", 0.4381, 0.9907, 0.7216], ["H", "2i", 0.4358, 0.3632, 0.242], ["S", "2i", 0.0977, 0.7668, 0.2354]], "relaxed_in": "r²SCAN+rVV10", "starting_structure": "a measured one from the Crystallography Open Database"}, "values": {"refractive_index_at_long_wavelengths": 1.84, "electronic_permittivity": 3.39, "refractive_index_at_589_nm": 1.88, "refractive_index_at_589_nm_by_polarisation": {"at 31° from b": 1.73, "at 47° from c": 1.78, "nearly perpendicular to the bc plane": 2.11}, "birefringence_at_long_wavelengths": 0.339, "birefringence_at_589_nm": 0.38, "abbe_number": 28, "onset_of_direct_absorption_at_1_per_μm_eV": 4.75, "onset_above_band_gap_eV": 0.34, "onset_of_direct_absorption_at_10_per_μm_eV": 5.0, "direct_absorption_at_589_nm_per_μm": 0, "efficiency_of_an_ideal_solar_cell_0.5_μm_thick_by_direct_absorption_percent": 0.0}, "ground_state": {"method": "r²SCAN+rVV10", "program": "dft", "energy_above_hull_meV_per_atom": 168, "magnetic_order": "none"}, "notes_on_the_results": {"notes": ["Every transition is moved up by 0.99 eV, which makes the least direct gap 4.72 eV, as in HSE06. The band gap in HSE06 is 4.41 eV, and without phonons nothing is absorbed between the two.", "The transition across r²SCAN+rVV10's least direct gap, at a point near k = (0.14, −0.33, 0.01), is weak: its Kane energy 2|p|²/m is 0.31 eV, as a mean over polarisations. The first transition at that point whose mean Kane energy is 1 eV or more lies 2.09 eV higher.", "Some polarisation reaches 1 per μm at 4.72 eV, and at 4.94 eV all of them do, a spread of 0.22 eV. The first polarisation lies at 42° from c and the last at 42° from b, 73° apart.", "Up to 12 eV, the mean ε₂, smoothed, has peaks of 3.9 at 5.9 eV and 3.1 at 7.6 eV.", "The onsets share the error of HSE06's gap. In our tests on crystals other than halides to which it gave 4 to 6 eV, HSE06 missed 14 measured band gaps by 0.4 eV on average, nearly always too narrow, and 28 edges of absorption by as much, either way.", "The remaining notes are on the crystal's structure and ground state.", "Its volume ends 6% smaller than in the measured structure from which it began. The calculation leaves out thermal and zero-point expansion."]}, "run_times": {"this_property": ["HSE06 single point with band energies (26 atoms, 24 k-points, bands at 5 k-points): 22 s on 16 vCPUs (AMD EPYC).", "r²SCAN+rVV10 single point with independent-particle optics, 2 runs (26 atoms, 72 k-points): 16 s (1 k-point for the optics, 41 empty bands) and 4.7 min (66 empty bands) on 16 vCPUs (AMD EPYC).", "Together these used 85 vCPU-minutes."]}}